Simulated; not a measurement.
{"material": "Pd₂B on AlN(0001)", "family": "contacts to nitride semiconductors", "design": {"semiconductor": "AlN", "face": "(0001)", "contact": "Pd2B"}, "name": "Pd₂B on AlN(0001)", "semiconductor": "AlN", "semiconductor_face": "(0001)", "contact": "Pd2B", "contact_structure": "relaxed from COD 1511294", "contact_space_group": "Pnnm", "spin": "none, so any magnetic order is left out", "terminating_element": null, "segregated_element": null, "method": "Periodic cells of alternating semiconductor and contact, each with two interfaces and its own orientation of the contact, which takes the strain. The learned potential PET-MAD chose each cell's endings and arrangement. Our DFT code then relaxed all but the semiconductor's middle in r²SCAN (PAW, 480 eV). A barrier joins r²SCAN's Fermi level to the bulk's HSE06 band edges through the electrostatic potential in that middle, with spin–orbit coupling in the valence edge. It is the named face's, and the interface energy is the mean of that face's and the opposite one's. The interface energy is against the bulk semiconductor and the strained contact, whose strain energy is the learned potential's, at the chemical potentials given, which are in the middle of any range that is left free, and against the pure element for any added atoms. That with no reservoir has each cell at the potentials that favour it least, of those that the two crystals allow. A relaxation has settled once its forces are under 0.12 eV/Å and the next step promises under 0.03 eV, or once they are under 0.35 eV/Å and two steps have gained under 0.03 eV.", "check_against_measurements": {"summary": "This method failed its comparison with measurements on such contacts. Against published electron barriers of 13 contacts on GaN and AlN, it was 1.16 eV off (root mean square), though studies of n-type and p-type layers differ by more than that among themselves. Within one study, the difference between two contacts was 1.00 eV off, which is worse than the 0.42 eV of predicting none. AlGaN₂, BN, most compounds and interface energies are unchecked. That comparison came before the search was made to favour stoichiometric faces, and a rerun of most of its cases was still worse than predicting none. The calculated gaps of GaN and AlN are 3.15 and 5.61 eV, against a measured 3.43 (Liu et al., MRS Proceedings) and 6.02 (Physical Review B 82, 075208, 2010). So these values are this method's, and aren't known to be a real contact's.", "properties": {}}, "notes": ["on this polar face the barrier is rough, as the potential's slope in the semiconductor's middle is followed in a straight line to the face", "every interface is clean and at 0 K; the search lets the outer 3 to 4 Å of each crystal mix, which for a reactive metal can take up most or all of the contact, as that may be only 11 Å thick", "the search is short and can miss the lowest arrangement, and the barriers have no image lowering or band bending", "the k-mesh is shifted to leave out the zone's centre, so states at a band's very edge aren't sampled; a negative barrier means that the Fermi level lies in the band, and its size is rough", "VASP supplied the band edges' small steps from the k-mesh to the true extrema, and the spin–orbit shift", "in choosing the cells, any more or less N than a stoichiometric face has was priced at whichever end of the semiconductor's range of chemical potentials favours it least", "the search could add or remove outer atoms, so the element that meets the contact needn't be the one that usually ends this face"], "electron_barrier_eV": 2.89, "hole_barrier_eV": 2.72, "hse06_band_gap_eV": 5.61, "interface_energy_J_per_m2": 1.8, "interface_energy_with_no_reservoir_J_per_m2": 1.97, "values_are": "means over the cells", "cells_without_a_result": 0, "barrier_standard_error_eV": 0.42, "barrier_standard_error_is": "from these cells' scatter", "chemical_potentials_against_the_elements_eV": {"Al": -1.63, "N": -1.63, "Pd": -0.21, "B": -0.43}, "cells": [{"contact_face": "(100)", "contact_strains_percent": [4.8, -1.3], "area_angstrom2": 33.4, "formula": "Al36B16N36Pd28", "electron_barrier_eV": 3.3, "hole_barrier_eV": 2.3, "interface_energy_J_per_m2": 1.75, "rough_electron_barrier_at_the_opposite_face_eV": 1.54, "k_mesh": [6, 6, 1], "largest_force_eV_per_angstrom": 0.014, "relaxation_settled": true, "thickest_mixed_layer_angstrom": 0.0, "contact_atoms": 44, "contact_atoms_over_3.6_angstrom_from_the_semiconductors": 30, "structure_from_the_learned_potential": {"lattice_angstrom": [[6.212, 0.0, 0.0], [-3.106, 5.38, 0.0], [-0.087, 1.76, 39.22]], "species": ["B", "B", "Pd", "Pd", "Pd", "Pd", "B", "B", "B", "B", "N", "N", "N", "N", "Al", "Al", "Al", "Al", "N", "N", "N", "N", "Al", "Al", "Al", "Al", "N", "N", "N", "N", "Al", "Al", "Al", "Al", "N", "N", "N", "N", "Al", "Al", "Al", "Al", "N", "N", "N", "N", "Al", "Al", "Al", "Al", "N", "N", "N", "N", "Al", "Al", "Al", "Al", "N", "N", "N", "N", "Al", "Al", "Al", "Al", "N", "N", "N", "N", "Al", "Al", "Al", "Al", "N", "N", "N", "N", "Al", "Al", "Al", "Al", "Pd", "Pd", "Pd", "Pd", "B", "B", "Pd", "Pd", "Pd", "Pd", "B", "B", "Pd", "Pd", "Pd", "Pd", "B", "B", "Pd", "Pd", "Pd", "Pd", "B", "B", "Pd", "Pd", "Pd", "Pd", "B", "B", "Pd", "Pd", "Pd", "Pd"], "cartesian_positions_angstrom": [[-1.532, 2.696, -14.313], [0.021, 0.007, -14.312], [-0.0, 1.785, -13.006], [-1.553, 4.474, -13.006], [1.555, 4.479, -12.939], [3.109, 1.79, -12.939], [3.128, 0.005, -11.732], [1.576, 2.695, -11.732], [3.077, 5.355, -11.718], [4.63, 2.665, -11.718], [1.554, 2.687, -10.255], [3.107, -0.003, -10.255], [-3.105, 5.377, -10.253], [-1.552, 2.687, -10.253], [0.005, 1.793, -9.672], [1.55, 4.478, -9.673], [-1.548, 4.483, -9.672], [3.103, 1.788, -9.673], [-1.554, 4.481, -7.804], [-0.001, 1.791, -7.804], [3.106, 1.792, -7.803], [1.553, 4.482, -7.803], [6.211, -0.002, -7.162], [4.658, 2.688, -7.162], [1.552, 2.688, -7.163], [3.105, -0.002, -7.163], [-0.001, -0.001, -5.29], [-1.554, 2.688, -5.29], [3.106, -0.001, -5.291], [1.553, 2.689, -5.291], [1.552, 4.482, -4.664], [3.105, 1.792, -4.664], [-1.553, 4.482, -4.664], [-0.0, 1.792, -4.664], [1.553, 4.483, -2.781], [3.106, 1.793, -2.781], [-1.553, 4.483, -2.781], [0.0, 1.793, -2.781], [0.0, 0.0, -2.193], [-1.553, 2.69, -2.193], [3.106, 0.0, -2.193], [1.553, 2.69, -2.193], [0.0, 0.0, -0.294], [-1.553, 2.69, -0.294], [3.106, 0.0, -0.294], [1.553, 2.69, -0.294], [1.553, 4.483, 0.294], [3.106, 1.793, 0.294], [-1.553, 4.483, 0.294], [0.0, 1.793, 0.294], [1.553, 4.483, 2.193], [3.106, 1.793, 2.193], [-1.553, 4.483, 2.193], [0.0, 1.793, 2.193], [0.0, 0.0, 2.781], [-1.553, 2.69, 2.781], [3.106, 0.0, 2.781], [1.553, 2.69, 2.781], [0.0, 0.0, 4.686], [-1.553, 2.69, 4.686], [3.106, 0.0, 4.685], [1.553, 2.69, 4.685], [1.553, 4.483, 5.266], [3.106, 1.794, 5.265], [-1.553, 4.484, 5.265], [0.0, 1.794, 5.265], [-1.55, 4.485, 7.176], [0.002, 1.796, 7.176], [3.106, 1.794, 7.178], [1.553, 4.484, 7.178], [-1.552, 2.692, 7.744], [0.002, 0.002, 7.744], [1.554, 2.691, 7.749], [3.107, 0.002, 7.749], [4.656, 2.689, 9.67], [3.103, 5.379, 9.67], [1.554, 2.692, 9.684], [3.108, 0.002, 9.684], [3.102, 1.792, 10.28], [1.549, 4.481, 10.281], [-1.555, 4.483, 10.294], [-0.002, 1.793, 10.294], [-0.166, 3.498, 12.447], [1.387, 0.809, 12.447], [3.085, 3.587, 12.486], [4.638, 0.897, 12.486], [1.405, 4.412, 13.473], [2.958, 1.722, 13.473], [-0.027, 5.375, 14.703], [1.526, 2.686, 14.703], [3.024, 5.343, 14.764], [4.577, 2.653, 14.764], [-0.078, 1.76, 15.848], [-1.631, 4.45, 15.848], [-0.133, 3.521, 17.001], [1.42, 0.831, 17.001], [4.53, 0.833, 17.033], [2.977, 3.523, 17.033], [1.462, 4.442, 18.156], [3.015, 1.752, 18.156], [-0.04, 5.366, 19.299], [1.513, 2.676, 19.299], [3.066, 5.366, 19.311], [4.619, 2.676, 19.311], [-0.085, 1.755, 20.441], [-1.638, 4.445, 20.441], [-0.142, 3.515, 21.592], [1.411, 0.825, 21.592], [4.527, 0.833, 21.6], [2.974, 3.523, 21.6], [1.456, 4.439, 22.716], [3.009, 1.75, 22.716], [-0.017, 5.38, 23.887], [1.536, 2.69, 23.887], [3.053, 5.36, 23.899], [4.606, 2.67, 23.899]]}, "structure_relaxed_in_r2scan": {"lattice_angstrom": [[6.212, 0.0, 0.0], [-3.106, 5.38, 0.0], [-0.127, 1.722, 39.183]], "species": ["B", "B", "Pd", "Pd", "Pd", "Pd", "B", "B", "B", "B", "N", "N", "N", "N", "Al", "Al", "Al", "Al", "N", "N", "N", "N", "Al", "Al", "Al", "Al", "N", "N", "N", "N", "Al", "Al", "Al", "Al", "N", "N", "N", "N", "Al", "Al", "Al", "Al", "N", "N", "N", "N", "Al", "Al", "Al", "Al", "N", "N", "N", "N", "Al", "Al", "Al", "Al", "N", "N", "N", "N", "Al", "Al", "Al", "Al", "N", "N", "N", "N", "Al", "Al", "Al", "Al", "N", "N", "N", "N", "Al", "Al", "Al", "Al", "Pd", "Pd", "Pd", "Pd", "B", "B", "Pd", "Pd", "Pd", "Pd", "B", "B", "Pd", "Pd", "Pd", "Pd", "B", "B", "Pd", "Pd", "Pd", "Pd", "B", "B", "Pd", "Pd", "Pd", "Pd", "B", "B", "Pd", "Pd", "Pd", "Pd"], "cartesian_positions_angstrom": [[-1.512, 2.71, -14.228], [0.04, 0.02, -14.227], [0.024, 1.804, -12.949], [-1.529, 4.494, -12.949], [1.534, 4.469, -12.878], [3.087, 1.78, -12.878], [3.132, 0.013, -11.695], [1.579, 2.702, -11.695], [3.075, 5.36, -11.706], [4.628, 2.67, -11.705], [1.553, 2.689, -10.208], [3.106, -0.001, -10.208], [-3.105, 5.38, -10.221], [-1.552, 2.69, -10.221], [0.002, 1.794, -9.673], [1.552, 4.482, -9.673], [-1.551, 4.484, -9.673], [3.105, 1.792, -9.673], [-1.554, 4.482, -7.774], [-0.001, 1.793, -7.774], [3.106, 1.793, -7.773], [1.553, 4.483, -7.773], [6.211, -0.0, -7.169], [4.658, 2.69, -7.169], [1.553, 2.69, -7.17], [3.106, 0.0, -7.17], [-0.0, 0.0, -5.275], [-1.553, 2.69, -5.275], [3.106, -0.0, -5.276], [1.552, 2.69, -5.276], [1.553, 4.483, -4.676], [3.106, 1.793, -4.676], [-1.553, 4.483, -4.675], [-0.0, 1.793, -4.675], [1.553, 4.483, -2.781], [3.106, 1.793, -2.781], [-1.553, 4.483, -2.781], [0.0, 1.793, -2.781], [0.0, 0.0, -2.193], [-1.553, 2.69, -2.193], [3.106, 0.0, -2.193], [1.553, 2.69, -2.193], [0.0, 0.0, -0.294], [-1.553, 2.69, -0.294], [3.106, 0.0, -0.294], [1.553, 2.69, -0.294], [1.553, 4.483, 0.294], [3.106, 1.793, 0.294], [-1.553, 4.483, 0.294], [0.0, 1.793, 0.294], [1.553, 4.483, 2.193], [3.106, 1.793, 2.193], [-1.553, 4.483, 2.193], [0.0, 1.793, 2.193], [0.0, 0.0, 2.781], [-1.553, 2.69, 2.781], [3.106, 0.0, 2.781], [1.553, 2.69, 2.781], [0.002, 0.001, 4.675], [-1.551, 2.691, 4.675], [3.108, 0.002, 4.674], [1.556, 2.691, 4.674], [1.554, 4.484, 5.276], [3.107, 1.794, 5.276], [-1.55, 4.485, 5.274], [0.003, 1.795, 5.274], [-1.547, 4.486, 7.167], [0.006, 1.797, 7.167], [3.108, 1.795, 7.172], [1.555, 4.485, 7.172], [-1.547, 2.693, 7.764], [0.006, 0.003, 7.764], [1.556, 2.692, 7.774], [3.109, 0.002, 7.774], [4.661, 2.691, 9.657], [3.108, 5.381, 9.657], [1.557, 2.694, 9.68], [3.11, 0.004, 9.68], [3.112, 1.799, 10.307], [1.559, 4.489, 10.307], [-1.553, 4.483, 10.328], [0.0, 1.793, 10.328], [-0.179, 3.494, 12.478], [1.374, 0.805, 12.478], [3.087, 3.592, 12.509], [4.64, 0.903, 12.509], [1.411, 4.421, 13.492], [2.964, 1.731, 13.492], [-0.061, 5.365, 14.688], [1.492, 2.676, 14.688], [3.004, 5.345, 14.782], [4.557, 2.656, 14.782], [-0.108, 1.755, 15.877], [-1.661, 4.444, 15.877], [-0.136, 3.53, 16.997], [1.417, 0.84, 16.997], [4.507, 0.821, 17.027], [2.954, 3.511, 17.027], [1.452, 4.441, 18.167], [3.005, 1.751, 18.167], [-0.061, 5.362, 19.3], [1.492, 2.672, 19.3], [3.045, 5.351, 19.318], [4.598, 2.661, 19.318], [-0.093, 1.746, 20.445], [-1.646, 4.436, 20.446], [-0.124, 3.521, 21.571], [1.429, 0.831, 21.571], [4.543, 0.828, 21.622], [2.99, 3.518, 21.622], [1.458, 4.43, 22.733], [3.011, 1.74, 22.733], [-0.063, 5.348, 23.866], [1.49, 2.658, 23.866], [3.049, 5.346, 23.912], [4.602, 2.656, 23.912]]}}, {"contact_face": "(001)", "contact_strains_percent": [4.8, -1.1], "area_angstrom2": 50.1, "formula": "Al54B16N54Pd36", "electron_barrier_eV": 2.47, "hole_barrier_eV": 3.14, "interface_energy_J_per_m2": 1.84, "rough_electron_barrier_at_the_opposite_face_eV": 2.85, "k_mesh": [6, 4, 1], "largest_force_eV_per_angstrom": 0.022, "relaxation_settled": true, "thickest_mixed_layer_angstrom": 0.0, "contact_atoms": 52, "contact_atoms_over_3.6_angstrom_from_the_semiconductors": 33, "structure_from_the_learned_potential": {"lattice_angstrom": [[0.0, 5.38, 0.0], [-9.318, 0.0, 0.0], [2.419, -2.094, 36.365]], "species": ["Pd", "Pd", "Pd", "Pd", "B", "B", "Pd", "B", "Pd", "Pd", "Pd", "Pd", "Pd", "Pd", "Pd", "B", "B", "B", "N", "N", "N", "N", "N", "N", "Al", "Al", "Al", "Al", "Al", "Al", "N", "N", "N", "N", "N", "N", "Al", "Al", "Al", "Al", "Al", "Al", "N", "N", "N", "N", "N", "N", "Al", "Al", "Al", "Al", "Al", "Al", "N", "N", "N", "N", "N", "N", "Al", "Al", "Al", "Al", "Al", "Al", "N", "N", "N", "N", "N", "N", "Al", "Al", "Al", "Al", "Al", "Al", "N", "N", "N", "N", "N", "N", "Al", "Al", "Al", "Al", "Al", "Al", "N", "N", "N", "N", "N", "N", "Al", "Al", "Al", "Al", "Al", "Al", "N", "N", "N", "N", "N", "N", "Al", "Al", "Al", "Al", "Al", "Al", "N", "N", "N", "N", "N", "N", "Al", "Al", "Al", "Al", "Al", "Al", "Pd", "Pd", "Pd", "Pd", "Pd", "Pd", "Pd", "Pd", "B", "B", "B", "B", "Pd", "Pd", "Pd", "Pd", "B", "B", "Pd", "Pd", "Pd", "Pd", "B", "B", "Pd", "Pd", "Pd", "Pd", "B", "B", "Pd", "Pd", "Pd", "Pd"], "cartesian_positions_angstrom": [[-5.888, 3.023, -15.445], [-1.355, 3.053, -15.174], [-3.691, 4.758, -15.139], [-8.292, 4.788, -15.077], [-0.169, 1.149, -15.115], [-4.75, 1.203, -15.065], [-8.388, 2.261, -13.683], [-2.422, 4.003, -13.6], [-1.436, 0.481, -13.654], [-6.149, 0.773, -13.566], [-3.712, 2.229, -13.464], [-6.158, 3.529, -12.892], [-1.283, 2.996, -12.326], [-3.748, 4.9, -12.305], [-8.484, 4.955, -12.267], [-7.828, 2.995, -11.689], [-4.631, 2.938, -11.664], [-6.405, 5.202, -11.652], [-7.767, 2.687, -10.291], [-4.663, 2.683, -10.274], [-6.214, -0.001, -10.244], [-9.296, 5.374, -10.213], [-3.127, 5.37, -10.212], [-1.544, 2.695, -10.195], [-1.553, 4.49, -9.732], [-3.046, 1.755, -9.707], [-0.048, 1.755, -9.691], [-6.222, 1.795, -9.66], [-4.609, 4.511, -9.613], [-7.827, 4.501, -9.598], [-6.214, 1.786, -7.799], [-3.12, 1.797, -7.791], [-9.3, 1.794, -7.781], [-1.553, 4.495, -7.781], [-4.676, 4.473, -7.757], [-7.751, 4.471, -7.746], [-1.552, 2.7, -7.204], [-3.096, 0.004, -7.183], [-0.013, 0.001, -7.176], [-4.653, 2.681, -7.16], [-7.771, 2.68, -7.15], [-6.212, 5.375, -7.144], [-6.212, 5.382, -5.267], [-7.761, 2.686, -5.27], [-3.108, 5.38, -5.282], [-4.663, 2.686, -5.276], [0.001, -0.0, -5.278], [-1.554, 2.688, -5.292], [-7.769, 4.483, -4.673], [-0.006, 1.792, -4.679], [-4.655, 4.483, -4.674], [-6.211, 1.794, -4.664], [-1.554, 4.479, -4.684], [-3.102, 1.792, -4.68], [-7.765, 4.483, -2.781], [0.0, 1.793, -2.781], [-4.659, 4.483, -2.781], [-6.212, 1.793, -2.781], [-1.553, 4.483, -2.781], [-3.106, 1.793, -2.781], [-6.212, 5.38, -2.193], [-7.765, 2.69, -2.193], [-3.106, 5.38, -2.193], [-4.659, 2.69, -2.193], [0.0, 0.0, -2.193], [-1.553, 2.69, -2.193], [-6.212, 5.38, -0.294], [-7.765, 2.69, -0.294], [-3.106, 5.38, -0.294], [-4.659, 2.69, -0.294], [0.0, 0.0, -0.294], [-1.553, 2.69, -0.294], [-7.765, 4.483, 0.294], [0.0, 1.793, 0.294], [-4.659, 4.483, 0.294], [-6.212, 1.793, 0.294], [-1.553, 4.483, 0.294], [-3.106, 1.793, 0.294], [-7.765, 4.483, 2.193], [0.0, 1.793, 2.193], [-4.659, 4.483, 2.193], [-6.212, 1.793, 2.193], [-1.553, 4.483, 2.193], [-3.106, 1.793, 2.193], [-6.212, 5.38, 2.781], [-7.765, 2.69, 2.781], [-3.106, 5.38, 2.781], [-4.659, 2.69, 2.781], [0.0, 0.0, 2.781], [-1.553, 2.69, 2.781], [-6.211, 5.38, 4.684], [-7.766, 2.689, 4.693], [-3.106, 5.382, 4.689], [-4.657, 2.69, 4.697], [-0.003, 0.0, 4.688], [-1.555, 2.689, 4.697], [-7.765, 4.488, 5.253], [-0.001, 1.791, 5.263], [-4.659, 4.488, 5.258], [-6.212, 1.79, 5.26], [-1.556, 4.486, 5.26], [-3.105, 1.79, 5.27], [-7.763, 4.494, 7.159], [-4.658, 4.494, 7.171], [-1.558, 4.486, 7.18], [-6.212, 1.79, 7.178], [-0.001, 1.788, 7.188], [-3.102, 1.786, 7.206], [-7.762, 2.708, 7.712], [-4.666, 2.706, 7.716], [-1.546, 2.7, 7.729], [-9.315, 5.366, 7.745], [-6.214, 5.374, 7.749], [-3.11, 5.364, 7.762], [-7.764, 2.728, 9.623], [-4.659, 2.718, 9.629], [-1.55, 2.713, 9.668], [-0.004, 5.35, 9.678], [-6.216, 5.37, 9.69], [-3.103, 5.348, 9.731], [-3.124, 1.815, 10.142], [-9.27, 1.776, 10.173], [-6.223, 1.796, 10.174], [-7.763, 4.485, 10.341], [-1.534, 4.5, 10.358], [-4.697, 4.471, 10.365], [-1.314, 2.52, 12.103], [-3.608, 0.732, 12.271], [-8.013, 0.981, 12.302], [-5.945, 2.849, 12.332], [-8.296, 3.659, 13.354], [-1.205, 5.277, 13.351], [-3.524, 3.541, 13.428], [-5.882, 5.318, 13.594], [-0.119, 1.772, 13.565], [-4.737, 1.777, 13.59], [-2.42, 4.513, 14.912], [-7.167, 4.428, 14.962], [-1.238, 2.68, 15.075], [-8.302, 0.916, 15.128], [-5.973, 2.583, 15.138], [-3.532, 0.979, 15.126], [-0.149, 1.781, 16.623], [-4.764, 1.782, 16.62], [-8.263, 3.635, 16.586], [-3.584, 3.658, 16.549], [-5.961, 5.297, 16.574], [-1.294, 5.296, 16.576], [-7.1, 4.49, 18.123], [-2.464, 4.471, 18.132], [-8.261, 0.96, 18.148], [-3.621, 0.932, 18.114], [-5.915, 2.643, 18.142], [-1.29, 2.607, 18.165], [-0.126, 1.77, 19.683], [-4.836, 1.826, 19.708], [-8.216, 3.608, 19.664], [-3.568, 3.63, 19.724], [-5.936, 5.313, 19.682], [-1.2, 5.247, 19.663]]}, "structure_relaxed_in_r2scan": {"lattice_angstrom": [[0.0, 5.38, 0.0], [-9.318, 0.0, 0.0], [2.418, -2.152, 36.34]], "species": ["Pd", "Pd", "Pd", "Pd", "B", "B", "Pd", "B", "Pd", "Pd", "Pd", "Pd", "Pd", "Pd", "Pd", "B", "B", "B", "N", "N", "N", "N", "N", "N", "Al", "Al", "Al", "Al", "Al", "Al", "N", "N", "N", "N", "N", "N", "Al", "Al", "Al", "Al", "Al", "Al", "N", "N", "N", "N", "N", "N", "Al", "Al", "Al", "Al", "Al", "Al", "N", "N", "N", "N", "N", "N", "Al", "Al", "Al", "Al", "Al", "Al", "N", "N", "N", "N", "N", "N", "Al", "Al", "Al", "Al", "Al", "Al", "N", "N", "N", "N", "N", "N", "Al", "Al", "Al", "Al", "Al", "Al", "N", "N", "N", "N", "N", "N", "Al", "Al", "Al", "Al", "Al", "Al", "N", "N", "N", "N", "N", "N", "Al", "Al", "Al", "Al", "Al", "Al", "N", "N", "N", "N", "N", "N", "Al", "Al", "Al", "Al", "Al", "Al", "Pd", "Pd", "Pd", "Pd", "Pd", "Pd", "Pd", "Pd", "B", "B", "B", "B", "Pd", "Pd", "Pd", "Pd", "B", "B", "Pd", "Pd", "Pd", "Pd", "B", "B", "Pd", "Pd", "Pd", "Pd", "B", "B", "Pd", "Pd", "Pd", "Pd"], "cartesian_positions_angstrom": [[-5.902, 3.026, -15.379], [-1.324, 3.045, -15.161], [-3.671, 4.793, -15.134], [-8.28, 4.783, -15.09], [-0.137, 1.156, -15.095], [-4.752, 1.232, -15.088], [-8.382, 2.268, -13.647], [-2.391, 4.003, -13.63], [-1.399, 0.47, -13.634], [-6.138, 0.733, -13.575], [-3.711, 2.236, -13.476], [-6.156, 3.492, -12.822], [-1.313, 3.0, -12.29], [-3.724, 4.873, -12.306], [-8.444, 4.933, -12.292], [-7.918, 2.965, -11.681], [-4.553, 2.965, -11.663], [-6.409, 5.234, -11.663], [-7.781, 2.687, -10.272], [-4.644, 2.685, -10.262], [-6.217, 0.006, -10.245], [-9.297, 5.375, -10.177], [-3.129, 5.374, -10.176], [-1.54, 2.7, -10.147], [-1.552, 4.496, -9.718], [-3.041, 1.758, -9.695], [-0.05, 1.752, -9.675], [-6.217, 1.803, -9.674], [-4.61, 4.511, -9.616], [-7.828, 4.503, -9.604], [-6.213, 1.789, -7.795], [-3.121, 1.8, -7.766], [-9.3, 1.798, -7.754], [-1.554, 4.498, -7.753], [-4.682, 4.473, -7.745], [-7.746, 4.469, -7.736], [-1.554, 2.703, -7.204], [-3.099, 0.004, -7.187], [-0.009, 0.002, -7.18], [-4.654, 2.682, -7.16], [-7.767, 2.68, -7.152], [-6.214, 5.378, -7.148], [-6.212, 5.386, -5.262], [-7.759, 2.688, -5.262], [-3.111, 5.38, -5.275], [-4.664, 2.688, -5.267], [0.003, -0.001, -5.271], [-1.553, 2.687, -5.28], [-7.768, 4.485, -4.679], [-0.005, 1.791, -4.686], [-4.656, 4.485, -4.681], [-6.211, 1.795, -4.669], [-1.555, 4.48, -4.692], [-3.102, 1.792, -4.687], [-7.765, 4.483, -2.781], [0.0, 1.793, -2.781], [-4.659, 4.483, -2.781], [-6.212, 1.793, -2.781], [-1.553, 4.483, -2.781], [-3.106, 1.793, -2.781], [-6.212, 5.38, -2.193], [-7.765, 2.69, -2.193], [-3.106, 5.38, -2.193], [-4.659, 2.69, -2.193], [0.0, 0.0, -2.193], [-1.553, 2.69, -2.193], [-6.212, 5.38, -0.294], [-7.765, 2.69, -0.294], [-3.106, 5.38, -0.294], [-4.659, 2.69, -0.294], [0.0, 0.0, -0.294], [-1.553, 2.69, -0.294], [-7.765, 4.483, 0.294], [0.0, 1.793, 0.294], [-4.659, 4.483, 0.294], [-6.212, 1.793, 0.294], [-1.553, 4.483, 0.294], [-3.106, 1.793, 0.294], [-7.765, 4.483, 2.193], [0.0, 1.793, 2.193], [-4.659, 4.483, 2.193], [-6.212, 1.793, 2.193], [-1.553, 4.483, 2.193], [-3.106, 1.793, 2.193], [-6.212, 5.38, 2.781], [-7.765, 2.69, 2.781], [-3.106, 5.38, 2.781], [-4.659, 2.69, 2.781], [0.0, 0.0, 2.781], [-1.553, 2.69, 2.781], [-6.213, 5.382, 4.676], [-7.768, 2.69, 4.684], [-3.107, 5.382, 4.681], [-4.659, 2.69, 4.688], [-0.004, 0.002, 4.681], [-1.557, 2.69, 4.686], [-7.766, 4.489, 5.263], [-0.004, 1.793, 5.273], [-4.662, 4.489, 5.266], [-6.214, 1.792, 5.27], [-1.557, 4.485, 5.268], [-3.107, 1.791, 5.278], [-7.766, 4.497, 7.156], [-4.664, 4.494, 7.163], [-1.56, 4.483, 7.17], [-6.217, 1.793, 7.172], [-0.006, 1.792, 7.18], [-3.106, 1.786, 7.193], [-7.768, 2.71, 7.739], [-4.668, 2.706, 7.742], [-1.553, 2.699, 7.76], [-9.321, 5.369, 7.764], [-6.217, 5.378, 7.774], [-3.114, 5.363, 7.778], [-7.77, 2.731, 9.623], [-4.658, 2.716, 9.629], [-1.556, 2.704, 9.677], [-0.01, 5.352, 9.666], [-6.214, 5.378, 9.687], [-3.107, 5.342, 9.705], [-3.132, 1.804, 10.19], [-9.263, 1.771, 10.236], [-6.227, 1.804, 10.23], [-7.764, 4.489, 10.362], [-1.537, 4.501, 10.356], [-4.697, 4.47, 10.39], [-1.297, 2.542, 12.165], [-3.573, 0.713, 12.305], [-8.009, 0.953, 12.332], [-5.943, 2.894, 12.364], [-8.287, 3.632, 13.429], [-1.184, 5.291, 13.379], [-3.503, 3.531, 13.457], [-5.889, 5.357, 13.571], [-0.088, 1.771, 13.602], [-4.718, 1.78, 13.595], [-2.378, 4.482, 14.932], [-7.103, 4.428, 14.985], [-1.222, 2.647, 15.109], [-8.264, 0.893, 15.146], [-5.931, 2.602, 15.141], [-3.549, 0.923, 15.133], [-0.102, 1.762, 16.645], [-4.743, 1.768, 16.631], [-8.22, 3.593, 16.58], [-3.551, 3.609, 16.544], [-5.938, 5.309, 16.571], [-1.272, 5.3, 16.564], [-7.08, 4.465, 18.121], [-2.436, 4.45, 18.114], [-8.235, 0.91, 18.16], [-3.599, 0.899, 18.124], [-5.89, 2.646, 18.147], [-1.248, 2.622, 18.162], [-0.093, 1.756, 19.677], [-4.801, 1.777, 19.684], [-8.203, 3.592, 19.674], [-3.535, 3.575, 19.707], [-5.906, 5.27, 19.686], [-1.203, 5.264, 19.656]]}}], "notes_on_the_results": {"notes": ["the search could add or remove atoms at the chemical potentials given, as if from a reservoir, and the interface energy includes what that gained; had the two crystals been their only source, with pure elements left over, the same cells would give 1.97 J/m², or less if those elements reacted in turn"]}, "run_times": ["structure search with the learned potential PET-MAD, 2 runs (116 to 160 atoms): 722 to 976 s each on 16 vCPUs (AMD EPYC).", "r²SCAN relaxation in our DFT code, 2 runs (116 to 160 atoms): 278 to 289 s each on 16 vCPUs (AMD EPYC).", "r²SCAN single point in our DFT code (116 atoms): 370 s on 16 vCPUs (AMD EPYC).", "r²SCAN single point in our DFT code (160 atoms): 319 s on 16 vCPUs (AMD EPYC)."]}